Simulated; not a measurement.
{"formula": "HgInAlSe4", "space_group": "I-4", "property": "band gap", "method": {"name": "HSE06, without phonons or spin–orbit coupling, but for the values that name the coupling", "program": "dft", "known_error": "In our tests on 150 semiconductors to which it gave 1 to 4 eV, HSE06 missed the measured gap by 0.3 eV on average, and was up to about 1 eV too narrow in ionic ones."}, "notes": ["The change that spin–orbit coupling makes to the gap is from HSE06 made self-consistent with it.", "In our tests on 16 gaps under 4 eV, HSE06 with the coupling was 0.2 eV narrower than measured on average, and it can be 1 eV narrower in an ionic crystal."], "structure": {"cell": {"a": 5.915, "c": 10.937}, "sites": [["Hg", "2a", 0, 0, 0], ["In", "2b", 0, 0, 0.5], ["Al", "2c", 0, 0.5, 0.25], ["Se", "8g", 0.2474, 0.2422, 0.3542]], "relaxed_in": "r²SCAN+rVV10", "starting_structure": "a calculated one, made by putting other elements into a structure from the Materials Project or the Crystallography Open Database and relaxing it with the learned potential PET-OMat"}, "values": {"band_gap_eV": 1.86, "gap_type": "direct", "valence_top_at": "Γ", "conduction_bottom_at": "Γ", "least_direct_gap_eV": 1.86, "band_gap_with_spin_orbit_eV": 1.72, "least_direct_gap_with_spin_orbit_eV": 1.72}, "ground_state": {"method": "r²SCAN+rVV10", "program": "dft", "energy_above_hull_meV_per_atom": 2, "band_gap_eV": 1.38, "band_gap_with_spin_orbit_eV": 1.27, "magnetic_order": "none"}, "run_times": {"this_property": ["HSE06 single point with band energies (7 atoms, 75 k-points, bands at 3 k-points): 16 s on 16 vCPUs (AMD EPYC).", "HSE06 single point (7 atoms, 16 k-points): 5 s on 16 vCPUs (AMD EPYC 9R45).", "HSE06+SOC single point (7 atoms, 16 k-points): 22 s on 16 vCPUs (AMD EPYC).", "Together these used 11 vCPU-minutes."]}}